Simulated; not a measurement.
{"film": "amorphous In–Ga–Zn oxide (In:Ga:Zn = 2:3:1)", "defect": "one added O", "series": "Added O atoms in amorphous In–Ga–Zn oxide (In:Ga:Zn = 2:3:1), from site to site", "method": "Plane-wave PAW DFT in our DFT code, at the one k-point (¼, ¼, ¼) and at the film's own fixed lattice. r²SCAN found the structures, with the middle of a smooth cutoff at 330 eV in the searches and then at 540 eV. HSE06, DD-PBE0 and HISS are single points at those structures, at 510 eV. DD-PBE0 has 1/ε∞ = 0.282 of exact exchange, by the film's calculated ε∞, and HISS is a double range-separated hybrid. An even number of electrons was relaxed without spin, and then tested for a lower magnetic state in r²SCAN, but in the hybrids only at a peroxide's saddles with a narrow gap. \"HSE06, relaxed\" is no single point, but has each structure converged again in HSE06. At each charge DFT relaxed starting structures about the site. Where a first round of those gave a form of the wanted sort, with an even number of electrons, a learned potential proposed more. The lowest form of that sort was taken, which needn't be the lowest in the cell. Where hops were searched, it then settled, step by step, into any lower minimum that it reaches with its charge kept, either over less than 0.2 eV or, if that minimum is no hop away, by a way no higher than its lowest hop. The film wasn't annealed about it. At −2 the added O is an oxide ion like the rest, and is taken to be the one that is left over when all O are matched to the perfect film's sites by the least movement. At 0 two O are bonded, as a peroxide. The first starts lay within about 3.5 Å of the chosen O, and were followed wherever they relaxed to. The charge −1, which has one hole within 4.2 Å of the added O, was searched from their forms. A single hole counts as trapped if two atoms have at least 0.45 of its spin in r²SCAN, by Hirshfeld's moments. r²SCAN tends to spread a hole, and to distort the film too little about it. It may find none where a hybrid would, and the hybrids' single points may bind one too weakly. That, or a missed form, would make the correlation energy U too low. So a hole was also relaxed in HSE06 directly, with the metals pushed back from one O near the defect, and the spin set there. It began from r²SCAN's lowest minimum, or from the form with no hole, and r²SCAN's starts may include its result. In \"HSE06, relaxed\", levels and comparisons between sites take the lower of the two forms, unless that hole went over 4.2 Å away. Where it's over 0.1 eV the lower, those comparisons leave out the other methods' values that involve this charge, as a film's means always do. They leave out those values in every method where HSE06's hole didn't stay at the defect, and r²SCAN's lies over 0.2 eV above one that spread or went elsewhere. A formation energy has the Fermi level at the same method's conduction edge, counts O from ½O₂ at rest, and has Kumagai and Oba's correction for a charge's images. A level (q/q′) is the Fermi level at which those charges' lowest forms tie. Unless they say otherwise, levels are counted from the same method's conduction edge in the perfect cell, with its atoms at rest, so a positive one is in the band. The valence edge is that cell's highest filled level, and a level under it means that the holes would rather be in the band. Two charges' forms may lie at different places, and what is calculated from both then includes the energy of that move. The edges are from a 2×2×2 mesh through Γ. Electrons that spread over more than a quarter of the atoms are the band's, and give no value. Atoms' charges and spins, lengths and harmonic wavenumbers are r²SCAN's, the last with all but the defect's own atoms held. A free energy adds the ideal gases, those atoms' modes and an O₂'s spin states, less the chosen O's three modes for each O of the film that those atoms include or replace, and no other change in the film's vibrations or edges. To see whether the glass itself had relaxed, each of r²SCAN's forms was undone and relaxed, which can miss a gain. A form one hop away wasn't, and may include one. It's the end of a hop that was recorded, and others may end lower. In, Ga and Zn count as bonded to O, F or N within 2.65, 2.35 and 2.5 Å, and to Cl within 0.35 more. Two anions are bonded within 2.1 Å, or 2.3 with Cl. A metal's count of O leaves out an added O₂. Its bond to O is broken or made if it passes that length by 0.15 Å on both sides. Coordinates are in Å from the middle of the defect's anions, or from the O that has most of a lone hole, as are a form's distances to the chosen site and to other forms. The film's change leaves out any atom that is added or taken out, with its bonds.", "film's_making": "The film is modelled by 8 cubic, periodic and stoichiometric cells of 174 atoms, with no surface and no hydrogen of their own. A learned potential cooled each from a melt, at 10 K/ps from 1,900 to 700 K, at no pressure. r²SCAN relaxed the cells to zero pressure, though a cube keeps a shear stress of about 1 GPa, and aged them: it put a vacancy (neutral, and +2) or a proton at each O, or a hydride beside each metal atom, relaxed, undid that and relaxed again, and kept any form that was over 0.04 eV lower with no O–O or metal–metal bond. A wider search can still find lower ones. A sputtered or ALD film isn't made so, and its structure may differ.", "known_errors": "At 30 sites of ten such defects in three compositions, r²SCAN's search was repeated with up to twice the starts and other random shakes. Of their 55 forms, 51 kept their energy within 0.05 eV. The other four differed by 0.3 to 0.5 eV (20 to 35% of r²SCAN's mean gap), two each way, so a search can miss a lower form. In cells four times as large, relaxed again in r²SCAN at the lower cutoff and with no new search, 55 formation energies moved by 0.13 eV, and 39 levels by 0.12 (root mean squares; both about 9% of that gap). Those of charged added O, of two holes and of two trapped electrons moved by up to 0.5. At the same structures, 16 r²SCAN levels differed in VASP by 0.04 eV, and 47 formation energies by 0.08 (root mean squares; 3 and 6% of that gap). From each method's conduction edge, 27 two-electron levels of added O, and of N, F or Cl in an O's place, lay on average 0.60 eV higher in r²SCAN than in the RPA with G₀W₀'s edge, and 0.42 higher in HSE06 (20 and 14% of G₀W₀'s gap). DD-PBE0's and HISS's differed from the RPA's by 2 and 4% of it (root mean squares).", "lab_check": "No energy or level of this defect in an amorphous film was compared with a measurement, so those and their trends with composition are unchecked. We found no sound measured energy of a peroxide of In, Ga or Zn. In crystals, the enthalpies of making Li₂O₂, SrO₂ and BaO₂ from their metals' oxides and O₂ were compared with measured ones, at 298 K and with r²SCAN's harmonic modes. HSE06's were too high by 0.29 eV for each added O (a root mean square; 49% of their size), which misses our bar of 0.2 eV, DD-PBE0's by 49%, HISS's by 41% and r²SCAN's by 27%. HSE06's changes between metals were off by 17% of the measured changes, within our bar of 50%. HSE06's gap of amorphous InGaZnO₄ is 21% under measured ones, and DD-PBE0's and HISS's are 8 to 9% over.", "cell": {"atoms": "In24 Ga36 Zn12 O102", "side_Å": 12.98, "film's_density_g/cm³": 5.81}, "site": "cell 2, site 93, an O that was chosen at random, apart from its cell's others", "cell's_gap_eV": {"r²SCAN": 1.59, "HSE06": 2.67, "DD-PBE0": 3.68, "HISS": 3.64, "HSE06, relaxed": 2.68}, "calculated_static_permittivity_in_the_correction": 12.9, "charges": [{"charge": "0", "starting_structures": "48", "it_is": "a peroxide ion", "bonds": ["O–O at 1.474 Å"], "its_anions": [{"atom": "O", "its_metals_(and_how_many_O_each_has)": "Ga at 1.93 Å (4 O), Ga at 1.96 Å (5 O)", "Bader_charge_e": -0.75}, {"atom": "O", "its_metals_(and_how_many_O_each_has)": "Ga at 2.00 Å (5 O), Ga at 2.07 Å (5 O)", "Bader_charge_e": -0.68}], "from_the_chosen_site_Å": 3.73, "film's_change": {"furthest_move": "O by 0.57 Å", "move_over_0.5_Å": "1 O and 1 Zn", "bonds_broken": "1 In–O and 1 Zn–O", "bonds_made": "1 In–O"}, "atoms_within_3.5_Å_xyz": "O 0.33 0.40 0.52; O -0.33 -0.40 -0.52; Ga -0.71 2.00 0.85; Ga 2.26 0.49 0.14; Ga -1.44 -1.95 0.08; Ga 0.69 -1.46 -1.97; O 2.04 -0.19 -1.74; O -2.40 -0.65 1.14; O -1.76 2.10 -0.68; O -0.19 -2.69 1.39; O 2.72 -1.18 0.74; Zn 1.44 -1.92 1.94; O -0.70 -2.70 -1.47; In -3.32 0.53 -0.51; O -2.78 -1.07 -1.68; O 2.56 2.17 -0.69; O -1.89 1.80 2.24; O 2.57 1.52 1.77", "its_own_atoms'_wavenumbers_cm⁻¹": [864, 597, 489, 371, 299, 214], "formation_energy_eV": {"r²SCAN": 0.83, "HSE06": 1.02, "DD-PBE0": 1.02, "HISS": 1.02, "HSE06, relaxed": 1.01}, "to_add_for_a_free_energy_eV": {"against": "0.2 bar of O₂"}}, {"charge": "−1", "starting_structures": "8, of which 2 trapped their charge on other atoms", "its_anions": [{"atom": "O", "its_metals_(and_how_many_O_each_has)": "Zn at 1.93 Å (4 O), Zn at 1.94 Å (4 O), Ga at 2.09 Å (5 O)", "Bader_charge_e": -0.97, "spin": 0.55}], "atoms_with_at_least_0.1_of_the_hole's_spin": [{"atom": "O", "its_metals_(and_how_many_O_each_has)": "Zn at 1.93 Å (4 O), Zn at 1.94 Å (4 O), Ga at 2.09 Å (5 O)", "Bader_charge_e": -0.97, "spin": 0.55, "is_the_defect's_own_atom": true}, {"atom": "O", "its_metals_(and_how_many_O_each_has)": "Ga at 1.94 Å (4 O), Ga at 1.96 Å (5 O), In at 2.12 Å (5 O)", "Bader_charge_e": -1.1, "spin": 0.34, "from_the_first_Å": 2.21, "is_the_defect's_own_atom": false}], "from_the_chosen_site_Å": 4.73, "film's_change": {"furthest_move": "O by 1.56 Å", "move_over_0.5_Å": "6 O, 1 In and 1 Ga", "bonds_broken": "4 In–O, 2 Ga–O and 4 Zn–O", "bonds_made": "3 In–O and 1 Zn–O"}, "atoms_within_3.5_Å_xyz": "O 0.00 0.00 0.00; Zn 0.33 -0.23 -1.88; Zn 0.14 -1.64 1.02; Ga -0.23 2.03 0.43; O -1.92 1.11 0.06; O 1.62 2.14 0.61; O 1.85 -0.85 1.93; Ga -2.25 0.12 1.69; O -1.08 -1.06 2.51; O -0.74 1.84 2.32; O 0.19 -2.13 -2.29; Ga 2.62 0.84 1.53; O 0.47 2.44 -1.96; O 2.24 0.01 -2.25; O -1.25 0.31 -2.92; In -3.00 0.29 -1.56; In 2.50 1.98 -1.39; O 2.57 -2.27 -0.59", "formation_energy_eV": {"r²SCAN": 0.47, "HSE06": 0.72, "DD-PBE0": 0.29, "HISS": 0.3, "HSE06, relaxed": 0.68}, "of_which_the_images'_correction_in_r²SCAN_eV": 0.09, "the_hole_as_it_relaxed_in_HSE06_directly,_with_that_method's_lengths_and_spins": {"its_anions": [{"atom": "O", "its_metals_(and_how_many_O_each_has)": "Zn at 1.94 Å (4 O), Zn at 1.96 Å (4 O), Ga at 2.10 Å (5 O)", "spin": 0.61}], "atoms_with_at_least_0.1_of_the_hole's_spin": [{"atom": "O", "its_metals_(and_how_many_O_each_has)": "Zn at 1.94 Å (4 O), Zn at 1.96 Å (4 O), Ga at 2.10 Å (5 O)", "spin": 0.61, "is_the_defect's_own_atom": true}, {"atom": "O", "its_metals_(and_how_many_O_each_has)": "Ga at 1.93 Å (4 O), Ga at 1.96 Å (5 O), In at 2.12 Å (5 O)", "spin": 0.32, "from_the_first_Å": 2.18, "is_the_defect's_own_atom": false}], "from_the_chosen_site_Å": 4.72, "from_the_other_charges'_forms_Å": {"0": 8.0, "−2": 0.1}, "film's_change": {"furthest_move": "O by 1.55 Å", "move_over_0.5_Å": "6 O, 1 In, 1 Ga and 1 Zn", "bonds_broken": "4 In–O, 2 Ga–O and 4 Zn–O", "bonds_made": "3 In–O and 1 Zn–O"}, "formation_energy_eV": {"HSE06, relaxed": 0.68}}}, {"charge": "−2", "starting_structures": "48", "it_is": "an oxide ion", "its_anions": [{"atom": "O", "its_metals_(and_how_many_O_each_has)": "Zn at 1.88 Å (4 O), Zn at 1.89 Å (4 O), Ga at 1.94 Å (6 O)", "Bader_charge_e": -1.33}], "from_the_chosen_site_Å": 4.7, "film's_change": {"furthest_move": "O by 1.61 Å", "move_over_0.5_Å": "7 O, 1 In, 1 Zn and 2 Ga", "bonds_broken": "4 In–O, 2 Ga–O and 6 Zn–O", "bonds_made": "3 In–O, 3 Ga–O and 2 Zn–O"}, "atoms_within_3.5_Å_xyz": "O 0.00 0.00 0.00; Zn 0.19 -1.56 1.03; Zn 0.40 -0.31 -1.82; Ga -0.15 1.93 0.14; O -2.07 1.54 0.11; Ga -2.06 0.35 1.68; O 1.65 2.20 0.64; O 1.95 -0.83 2.00; O -1.02 -0.97 2.55; O -0.80 1.88 2.29; O 0.46 2.46 -1.79; O -1.19 0.34 -2.82; Ga 2.63 0.87 1.54; O 0.26 -2.15 -2.36; O 2.31 0.03 -2.24; In -2.91 0.31 -1.38", "its_own_atoms'_wavenumbers_cm⁻¹": [604, 535, 245], "highest_filled_Kohn–Sham_level,_where_it's_over_the_valence_edge_and_lies_at_the_defect,_from_the_conduction_edge_eV": {"HSE06, relaxed": -2.23}, "formation_energy_eV": {"r²SCAN": -0.55, "HSE06": -0.68, "DD-PBE0": -1.56, "HISS": -1.58, "HSE06, relaxed": -0.75}, "of_which_the_images'_correction_in_r²SCAN_eV": 0.36, "to_add_for_a_free_energy_eV": {"against": "0.2 bar of O₂"}}], "between_the_charges'_forms_in_r²SCAN_Å": {"0 and −1": 8.0, "0 and −2": 7.9, "−1 and −2": 0.1}, "levels_from_the_conduction_edge_eV": {"(0/−2)": {"r²SCAN": -0.69, "HSE06": -0.85, "DD-PBE0": -1.29, "HISS": -1.3, "HSE06, relaxed": -0.88}, "(0/−1)": {"r²SCAN": -0.35, "HSE06": -0.3, "DD-PBE0": -0.73, "HISS": -0.72, "HSE06, relaxed": -0.33}, "(−1/−2)": {"r²SCAN": -1.02, "HSE06": -1.41, "DD-PBE0": -1.85, "HISS": -1.89, "HSE06, relaxed": -1.43}}, "those_levels_over_the_valence_edge_eV": {"(0/−2)": {"r²SCAN": 0.9, "HSE06": 1.82, "DD-PBE0": 2.39, "HISS": 2.34, "HSE06, relaxed": 1.8}, "(0/−1)": {"r²SCAN": 1.24, "HSE06": 2.37, "DD-PBE0": 2.95, "HISS": 2.92, "HSE06, relaxed": 2.35}, "(−1/−2)": {"r²SCAN": 0.57, "HSE06": 1.26, "DD-PBE0": 1.84, "HISS": 1.75, "HSE06, relaxed": 1.25}}, "correlation_energy_U,_the_second_electron's_level_less_the_first's_eV": {"r²SCAN": -0.67, "HSE06": -1.11, "DD-PBE0": -1.11, "HISS": -1.17, "HSE06, relaxed": -1.11}, "stablest_of_these_charges_at_the_conduction_edge,_before_any_hop": {"r²SCAN": "−2", "HSE06": "−2", "DD-PBE0": "−2", "HISS": "−2", "HSE06, relaxed": "−2"}, "those_methods_agree_on_it": true, "notes": ["At charge −1, the film doesn't go back once the defect is undone, but in r²SCAN stays 0.50 eV over where it began.", "At charge −2, the film doesn't go back once the defect is undone, but in r²SCAN stays 0.50 eV over where it began."], "note_on_the_runs": "A run of rough relaxations has up to four, with the time of all and the steps of the longest.", "run_times": ["rough r²SCAN relaxations of a search, in our DFT code, 41 runs (174 to 175 atoms): 63 to 2,373 s each on 4 vCPUs (AMD EPYC, Intel Xeon).", "relaxations with a learned potential, and not DFT, 2 runs (175 atoms): 6 to 7 s each on one shared H100.", "r²SCAN relaxation and single point, in our DFT code, 6 runs (174 to 175 atoms): 189 to 708 s each on 8 vCPUs (AMD EPYC, Intel Xeon).", "single points in HSE06, DD-PBE0, HISS, with the search for lower states, in our DFT code, 3 runs (175 atoms): 42 to 121 s each on one H100.", "HSE06 relaxation and single point, in our DFT code, 4 runs (175 atoms): 24 to 62 s each on one H100.", "r²SCAN force constants by finite differences, in our DFT code, 3 runs (174 to 175 atoms): 198 to 1,052 s each on 8 vCPUs (AMD EPYC, Intel Xeon).", "the molecule O₂ in each method, in our DFT code (2 atoms): 42 s on one H200.", "single points in HSE06, DD-PBE0, HISS, with the search for lower states, in our DFT code (174 atoms): 1,868 s on 16 vCPUs (Intel Xeon).", "HSE06 relaxation and single point, in our DFT code (174 atoms): 1,232 s on 16 vCPUs (Intel Xeon).", "single points in r²SCAN, HSE06, DD-PBE0, HISS, with the search for lower states, in our DFT code (174 atoms): 2,889 s on 32 vCPUs (AMD EPYC).", "single points in HSE06, with the search for lower states, in our DFT code (174 atoms): 39 s on one H100."]}